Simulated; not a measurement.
{"formula": "C7H2NBr2Cl", "space_group": "P2_1/m", "property": "band gap", "method": {"name": "HSE06, without phonons or spin–orbit coupling, but for the values that name the coupling", "program": "dft", "known_error": "In our tests on crystals of molecules or rare-gas atoms, HSE06's gap was 2 to 4.6 eV narrower than our G₀W₀'s and 3.8 narrower than one measured band gap, though 0.3 above one edge of absorption."}, "notes": ["Coordinates of k are in the reciprocal axes of the conventional cell."], "structure": {"cell": {"a": 4.717, "b": 10.022, "c": 8.5, "beta": 93.31}, "sites": [["C", "2e", 0.1129, 0.25, 0.3016], ["C", "2e", 0.3358, 0.25, 0.4206], ["C", "2e", 0.6726, 0.25, 0.0703], ["C", "4f", 0.0015, 0.1296, 0.24], ["C", "4f", 0.2186, 0.6286, 0.8749], ["H", "4f", 0.3016, 0.535, 0.921], ["N", "2e", 0.5181, 0.25, 0.5177], ["Br", "4f", 0.1633, 0.533, 0.3101], ["Cl", "2e", 0.3977, 0.25, 0.9274]], "relaxed_in": "r²SCAN+rVV10", "starting_structure": "a measured one from the Crystallography Open Database"}, "values": {"band_gap_eV": 4.02, "gap_type": "indirect", "valence_top_at": "zone-boundary point k = (0.5, 0, −0.5)", "conduction_bottom_at": "zone-boundary point k = (0.5, 0, 0)", "least_direct_gap_eV": 4.08, "least_direct_gap_at": "zone-boundary point k = (0.5, 0, −0.5)", "band_gap_with_spin_orbit_eV": 4.01}, "ground_state": {"method": "r²SCAN+rVV10", "program": "dft", "energy_above_hull_meV_per_atom": 309, "band_gap_eV": 3.26, "magnetic_order": "none"}, "notes_on_the_results": {"notes": ["The gap with spin–orbit coupling is HSE06's, less the 0.01 eV that the coupling takes from the gap in r²SCAN on this structure."]}, "run_times": {"this_property": ["HSE06 single point with band energies (26 atoms, 16 k-points, bands at 4 k-points): 16 s on 16 vCPUs (AMD EPYC).", "r²SCAN single point (26 atoms, 36 k-points): 16 s on 4 vCPUs (AMD EPYC).", "r²SCAN single point (26 atoms, 96 k-points): 8 s on 16 vCPUs (AMD EPYC).", "r²SCAN single point with band energies, 2 runs (26 atoms, 36 k-points): 7 s (bands at 10 k-points) and 13 s (bands at 74 k-points) on 16 vCPUs (AMD EPYC).", "r²SCAN+SOC single point with band energies (26 atoms, 36 k-points, with a search for the band edges over many further k-points): 22 s on 16 vCPUs (AMD EPYC).", "Together these used 19 vCPU-minutes.", "Of these, the runs added for a study of the band edges with spin–orbit coupling (methods run: r²SCAN, r²SCAN+SOC) used 14 vCPU-minutes.", "A calculation may also rest on runs that weren't added for it."]}}